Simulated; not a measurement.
{"formula": "RbGd2CuS4", "space_group": "Cmcm", "property": "a calculation that gave no result", "of": {"calculation": "magnetocrystalline anisotropy", "settings": {"functional": "r2SCAN", "self-consistent": true}}, "method": {"name": "magnetocrystalline anisotropy, for the crystal as relaxed in r²SCAN", "program": "dft"}, "notes": ["The remaining notes are on the crystal's structure and ground state.", "The gap in r²SCAN is typically 20 to 30% too narrow, by our tests.", "r²SCAN can choose the wrong magnetic order, or give one to a crystal that really has none."], "structure": {"cell": {"a": 4.009, "b": 13.836, "c": 13.821}, "sites": [["Rb", "4c", 0, 0.1062, 0.25], ["Gd", "8f", 0, 0.3656, 0.0613], ["Cu", "4c", 0, 0.8339, 0.25], ["S", "4a", 0, 0, 0], ["S", "4c", 0, 0.423, 0.25], ["S", "8f", 0, 0.2601, 0.6103]], "relaxed_in": "r²SCAN", "starting_structure": "a measured one from the Crystallography Open Database"}, "ground_state": {"method": "r²SCAN", "program": "dft", "energy_above_hull_meV_per_atom": 0, "magnetic_order": "antiferromagnetic"}, "notes_on_the_results": {"notes": ["The anisotropy is not settled, since the spins' response to spin–orbit coupling comes out unstable. An unstable response may be the method's fault, or the calculated collinear order may be no minimum."]}, "run_times": {"this_calculation": ["r²SCAN single point with force-theorem magnetic anisotropy, stopped by an error, 3 runs (16 atoms, 24 k-points, spin-polarised): 70 s to 2.1 min each on 16 vCPUs (AMD EPYC), summing to 4.6 min."]}}